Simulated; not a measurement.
{"formula": "Bi6TcO12", "space_group": "P-1", "property": "effective masses", "method": {"name": "r²SCAN without spin–orbit coupling or phonons, as the bare bands' conductivity masses, averaged over each edge's carriers at 300 K", "program": "The DFT code and BoltzTraP2 26.3.1", "known_error": "We have no test on magnets or on bands as narrow as its holes', whose masses depend strongly on the functional, and whose real carriers often hop as small polarons."}, "notes": ["A carrier's mass is the harmonic mean over directions.", "The distance to the next band is the least at one k-point, among the states within 0.1 eV of the edge.", "Spin–orbit coupling on its heavy atoms can change the masses markedly.", "The moments are held in their order, which a real crystal may have lost at 300 K. Another order, even of nearly the same energy, can halve or double a heavy mass.", "Values are capped at 50 mₑ. A heavier mass is only rough, and the interpolation's noise can make it far too light.", "The remaining notes are on the crystal's structure and ground state.", "r²SCAN can choose the wrong magnetic order, or give one to a crystal that really has none."], "caution": "Some of these results are doubtful; see the notes after them.", "structure": {"cell": {"a": 6.68, "b": 6.777, "c": 6.781, "alpha": 97.48, "beta": 101.95, "gamma": 101.29}, "sites": [["Bi", "2i", 0.1564, 0.5881, 0.3007], ["Bi", "2i", 0.2843, 0.139, 0.5817], ["Bi", "2i", 0.4199, 0.7048, 0.8552], ["Tc", "1a", 0, 0, 0], ["O", "2i", 0.0055, 0.7322, 0.9297], ["O", "2i", 0.0719, 0.9692, 0.2925], ["O", "2i", 0.1633, 0.4017, 0.5335], ["O", "2i", 0.299, 0.074, 0.991], ["O", "2i", 0.4278, 0.5456, 0.1791], ["O", "2i", 0.4356, 0.791, 0.5538]], "relaxed_in": "r²SCAN", "starting_structure": "a calculated one from the Alexandria database"}, "values": {"electron_mass_mₑ": 1.8, "electron_masses_by_direction_mₑ": {"along b": 0.65, "at 3° from the normal to the bc plane": 11, "at 8° from c": 40}, "electron_density_of_states_mass_mₑ": 3.4, "effective_density_of_conduction_states_at_300_K_per_cm3": 1.6e+20, "distance_to_the_next_conduction_band_of_its_spin_eV": 0.1, "hole_mass_mₑ": 4.8, "hole_masses_by_direction_mₑ": {"along c": 1.7, "at 20° from [110]": 36, "at 12° from [1−10]": "over 50"}, "hole_density_of_states_mass_mₑ": 10, "effective_density_of_valence_states_at_300_K_per_cm3": 8.3e+20, "distance_to_the_next_valence_band_of_its_spin_eV": 0.66}, "ground_state": {"method": "r²SCAN", "program": "dft", "energy_above_hull_meV_per_atom": 37, "magnetic_order": "antiferromagnetic"}, "notes_on_the_results": {"notes": ["Holes: 1.67 mₑ along c, 35.7 at 20° from [110] and 160 at 12° from [1−10], with a harmonic mean of 4.75. Their density-of-states mass, with all bands and valleys, is 10.3 mₑ. At the edge's own wavevector, the next band of its spin lies 1.00 eV lower. Among the states within 0.1 eV of the edge, that vertical distance falls to about 0.66 eV.", "The gap of these bands, 0.55 eV, is well under HSE06's, 1.60, but HSE06 can overstate the gaps of such compounds, so either may be the nearer.", "The real crystal may be a metal, without these band edges.", "The magnetic cell is twice as large as the crystal's primitive cell. That folds the bands, so the next band can be the same one, brought from another wavevector.", "The remaining notes are on the crystal's structure and ground state.", "The crystal's relaxation began in space group R-3 with 19 atoms in the primitive cell, and didn't keep that symmetry.", "Against the structure on which the magnetic orders were first compared, the lowest one's relaxation strains the crystal by up to 3.7% and shifts atoms by up to 0.20 Å.", "The ground state's band edges weren't searched for again with spin–orbit coupling, so its gap with that may be too wide.", "Without a U, the gap in r²SCAN of a compound with moments on an open d shell can be several times too narrow."]}, "run_times": {"this_property": ["r²SCAN single point with band energies, 6 runs (38 atoms, 216 k-points, spin-polarised): from 2.7 min (bands at 56 k-points) to 10 min (bands at 320 k-points) on 16 vCPUs (Intel Xeon), summing to 33 min.", "BoltzTraP2, band interpolation and Boltzmann transport (38 atoms, 8 bands, 587 irreducible k-points): 7 s on 4 vCPUs (AMD EPYC).", "Together these used 8.8 vCPU-hours."]}}